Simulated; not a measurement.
{"formula": "P2SeO7", "space_group": "Pa-3", "property": "dielectric response", "method": {"name": "r²SCAN perturbation theory, at 0 K", "program": "dft", "known_error": "In our tests against measurements, in r²SCAN, electronic permittivities of main-group and closed-shell compounds were typically 4% too high (65 crystals)."}, "notes": ["The indices and the reflectance, at normal incidence, hold well below the gap and above the vibrations, and the polarisability is by Clausius and Mossotti's relation.", "Tensors have x along a and y in the plane of a and b, and a Born tensor is that of the atom at its site's listed position, with a row for each direction of the field. An element's sites are numbered in the structure's order.", "The listed frequencies are harmonic, at Γ and transverse, with each degenerate set given once, and a negative one is imaginary. Stability away from Γ wasn't calculated.", "The remaining notes are on the crystal's structure and ground state.", "The gap in r²SCAN is typically 20 to 30% too narrow, by our tests."], "structure": {"cell": {"a": 8.154}, "sites": [["P", "8c", 0.3876, 0.3876, 0.3876], ["Se", "4a", 0, 0, 0], ["O", "4b", 0.5, 0.5, 0.5], ["O", "24d", 0.0462, 0.7141, 0.3903]], "relaxed_in": "r²SCAN", "starting_structure": "a calculated one from the Open Quantum Materials Database"}, "values": {"static_permittivity": null, "electronic_permittivity": 3.63, "ionic_permittivity": null, "refractive_index": 1.9, "principal_refractive_indices": [1.905, 1.905, 1.905], "birefringence": 0.0, "reflectance_below_the_gap": 0.097, "electronic_polarisability_Å3_per_formula_unit": 15.1, "static_permittivity_tensor": null, "electronic_permittivity_tensor": [[3.63, 0, 0], [0, 3.63, 0], [0, 0, 3.63]], "born_charges_e": [{"site": "P", "mean": 4.91, "tensor": [[4.91, 0.62, -0.96], [-0.96, 4.91, 0.62], [0.62, -0.96, 4.91]]}, {"site": "Se", "mean": 6.74, "tensor": [[6.74, 0.16, -0.13], [-0.13, 6.74, 0.16], [0.16, -0.13, 6.74]]}, {"site": "O1", "mean": -2.2, "tensor": [[-2.2, -1.19, -0.98], [-0.98, -2.2, -1.19], [-1.19, -0.98, -2.2]]}, {"site": "O2", "mean": -2.39, "tensor": [[-1.43, -1.22, 0.12], [-1.24, -4.56, 0.69], [0.31, 1.23, -1.19]]}], "infrared_active_frequencies_cm-1": [-153, -80, -66, 31, 109, 146, 185, 237, 354, 370, 483, 504, 539, 913, 983, 1014, 1099], "permittivity_that_each_adds": null, "other_optical_frequencies_cm-1": [-143, -50, 64, 72, 90, 150, 187, 193, 195, 217, 256, 264, 276, 286, 317, 329, 355, 481, 497, 505, 519, 526, 668, 674, 929, 985, 1061, 1064, 1093, 1095, 1126, 1230], "highest_polar_longitudinal_frequency_cm-1": 1218}, "ground_state": {"method": "r²SCAN", "program": "dft", "energy_above_hull_meV_per_atom": 114, "magnetic_order": "none"}, "notes_on_the_results": {"notes": ["The static permittivity is too unsure to count as a result. A vibration at Γ is imaginary, at 153i cm⁻¹, so in r²SCAN the crystal would distort, unless zero-point motion or heat holds it. The ions' response holds only at a minimum. Moving the atoms along the vibration at 153i cm⁻¹ would lower the space group to Pca2_1 or R3, or further, depending on how its components are combined. From the electrons and the real vibrations alone, the static permittivity would be 82.8. That leaves out a polar vibration that came out imaginary or at zero, so a real crystal's value may be far higher for a field along that vibration's dipole.", "The lowest optical vibration's kinetic energy is 59% O and 34% Se, and the highest one's 65% O and 35% P.", "By site, the lowest vibration's kinetic energy is 43% O2, 34% Se and 16% O1.", "The structure's symmetry forbids piezoelectricity."]}, "run_times": {"this_property": ["r²SCAN DFPT Γ-point phonons, permittivity and Born charges with their ground state (40 atoms, 3×3×3 k-mesh, further k-points of its own for the field's response): 2.2 min on 16 vCPUs (Intel Xeon)."]}}